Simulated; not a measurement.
{"formula": "CsTlHgS2", "space_group": "P2/c", "property": "refractive index and optical absorption", "method": {"name": "r²SCAN+rVV10 by independent particles, moved to HSE06's gap, without excitons, local fields, phonons or spin–orbit coupling", "program": "dft", "known_error": "In our tests on 54 crystals with direct gaps over 1.2 eV, it missed the refractive index measured below the gap by 3% on average, while Abbe numbers were about a quarter too high, and absorption near the edge was often only half the measured."}, "notes": ["If p, d or f levels of Tl and Hg form a band edge, spin–orbit coupling mixes them, which can brighten a weak or forbidden transition, though not one that parity forbids, and can shrink the spread between polarisations.", "The onsets share the error of HSE06's gap. In our tests on 150 semiconductors to which it gave 1 to 4 eV, HSE06 missed the measured gap by 0.3 eV on average, and was up to about 1 eV too narrow in ionic ones.", "Coordinates of k are in the reciprocal axes of the conventional cell.", "The remaining notes are on the crystal's structure and ground state.", "The gap in r²SCAN+rVV10 is typically 20 to 30% too narrow, by our tests."], "caution": "Some of these results are doubtful; see the notes after them.", "values": {"refractive_index_at_long_wavelengths": 2.46, "electronic_permittivity": 6.03, "refractive_index_at_589_nm": 2.72, "refractive_index_at_589_nm_by_polarisation": {"at 16° from c": 2.59, "at 27° from a": 2.69, "along b": 2.88}, "birefringence_at_long_wavelengths": 0.234, "birefringence_at_589_nm": 0.287, "abbe_number": null, "onset_of_direct_absorption_at_1_per_μm_eV": 2.38, "onset_above_band_gap_eV": 0.38, "onset_of_direct_absorption_at_10_per_μm_eV": 2.97, "direct_absorption_at_589_nm_per_μm": 0.22, "efficiency_of_an_ideal_solar_cell_0.5_μm_thick_by_direct_absorption_percent": 14.1}, "structure": {"cell": {"a": 7.537, "b": 6.141, "c": 6.955, "beta": 100.96}, "sites": [["Cs", "2e", 0, 0.2377, 0.25], ["Tl", "2f", 0.5, 0.0345, 0.25], ["Hg", "2b", 0.5, 0.5, 0], ["S", "4g", 0.2568, 0.286, 0.8357]], "relaxed_in": "r²SCAN+rVV10", "starting_structure": "a calculated one from the Alexandria database"}, "ground_state": {"method": "r²SCAN+rVV10", "program": "dft", "energy_above_hull_meV_per_atom": 55, "magnetic_order": "none"}, "notes_on_the_results": {"notes": ["Every transition is moved up by 0.38 eV, which makes the least direct gap 2.00 eV, as in HSE06. That is also its band gap.", "The transition across r²SCAN+rVV10's least direct gap, at the zone-boundary point k = (0.5, 0, 0), is weak: its Kane energy 2|p|²/m is 0.19 eV, as a mean over polarisations. The first transition at that point whose mean Kane energy is 1 eV or more lies 1.00 eV higher.", "Direct absorption that is under 1 per μm, but can still matter in a thick piece, begins at the least direct gap of 2.00 eV.", "Some polarisation reaches 1 per μm at 2.25 eV, and at 2.49 eV all of them do, a spread of 0.24 eV. The first polarisation lies along a and the last along b, 90° apart.", "Up to 9 eV, the mean ε₂, smoothed by 0.1 eV, has peaks of 8.1 at 4.2 eV and 9.9 at 5.6 eV.", "Light of 589 nm lies above the direct gap, so the index there is the real part of a complex one, which we haven't tested and which can change fast with the wavelength. The mean index rises by 0.2996 from 656 to 486 nm, for an Abbe number of 5.8, which doesn't count, since the crystal absorbs at or near those wavelengths.", "Sunlight (AM1.5G) offers 14.6 mA/cm² above the band gap of 2.00 eV, of which a film 500 nm thick on a mirror, with no reflection at its front, absorbs 9.1. With only the radiative loss of a perfect absorber with that gap, a film's efficiency would be 14.1%.", "Spin–orbit coupling, which is left out, narrows the least direct gap by 0.06 eV, and may move the onsets by as much.", "The remaining notes are on the crystal's structure and ground state.", "The crystal's relaxation moved far from the starting structure."]}, "run_times": {"this_property": ["HSE06 single point with band energies (10 atoms, 36 k-points, bands at 6 k-points): 27 s on 16 vCPUs (Intel Xeon).", "r²SCAN+rVV10 single point with independent-particle optics (10 atoms, 54 k-points, 110 bands, k·p interpolation between the k-points): 69 s on 4 vCPUs (Intel Xeon).", "r²SCAN+rVV10 single point with independent-particle optics (10 atoms, 54 k-points, 1 k-point for the optics, 20 empty bands): 31 s on 4 vCPUs (Intel Xeon).", "Together these used 14 vCPU-minutes."]}}